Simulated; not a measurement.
{"formula": "BiMoO4", "space_group": "Cmcm", "property": "surface energy and work function", "of": {"face": "(1 0 0)", "termination": "BiMoO4, with BiMoO4 at 1.93 Å beneath it as cut"}, "method": {"name": "r²SCAN on a slab", "program": "dft", "known_error": "In our r²SCAN tests, work functions were 0.2 eV too low on average and up to 0.7 (37 faces of 16 crystals), and five elements' mean surface energies within 21% of measurement; compounds' are untested."}, "notes": ["The surface stress is rough: in our test on one face of a metal, it went from 0.8 to 1.9 N/m with the mesh and the thickness.", "The cut breaks 9.5 Bi–O (2.43 Å) and 4.7 Mo–O (1.93 Å) bonds per nm², for the two new faces together.", "The slab's atoms weren't shaken in DFT, so any distortion that orders the orbitals at the face may have been missed. In our tests with a U on six faces whose ions have a choice of orbitals, shaking lowered two surface energies, by 12 and 23%.", "The slab is bare and stoichiometric. A learned potential (PET-OMat) chose its cut and starting positions, from which r²SCAN relaxed it, with its middle held. A reconstruction may have been missed, and no other thickness was tried.", "The values leave out spin–orbit coupling."], "caution": "Some of these results are doubtful; see the notes after them.", "structure": {"cell": {"a": 3.85, "b": 15.092, "c": 5.593}, "sites": [["Bi", "4c", 0, 0.308, 0.25], ["Mo", "4c", 0, 0.0823, 0.25], ["O", "4a", 0, 0, 0], ["O", "4c", 0, 0.5872, 0.25], ["O", "8f", 0, 0.1872, 0.0162]], "relaxed_in": "r²SCAN", "starting_structure": "a calculated one from the Alexandria database", "slab": {"atoms": 72, "thickness_A": 11.6, "surface_cell": {"a": 5.59, "b": 15.09, "gamma": 90.0}}}, "values": {"surface_energy_J_per_m2": 0.85, "work_function_eV": 3.91, "tensile_surface_stress_averaged_over_directions_N_per_m": 0.8, "outer_atoms_move_out_from_slab_middle_A": {"O": {"least": -0.1, "greatest": 0.15}, "Bi": -0.12, "Mo": -0.1}}, "ground_state": {"method": "r²SCAN", "program": "dft", "energy_above_hull_meV_per_atom": 8, "magnetic_order": "none"}, "notes_on_the_results": {"notes": ["Relaxed in a learned potential, the crystal itself gains a little by distorting, which may have lowered this surface energy by up to 0.05 J/m².", "In r²SCAN+U (U = 2.7 eV on Mo) the crystal is a metal. Here it's relaxed and cut without the U, which our slabs keep only for closed shells, or for magnets with a clear gap. The slab's d or f electrons may still have settled in other orbitals than the crystal's, which isn't checked directly."]}, "run_times": {"this_property": ["The learned potential PET-OMat, first guess at the structure, which DFT may not use (12 atoms): 9 s on 4 vCPUs (AMD EPYC).", "The learned potential PET-OMat, screening and relaxations of candidate slabs, 4 runs: from 89 s (at most 112 atoms, 1 face) to 9.7 min (at most 112 atoms, 13 faces) on 16 vCPUs (AMD EPYC), summing to 17 min.", "r²SCAN relaxation in a fixed cell (120 atoms, 12 k-points, cell with vacuum, 10 steps): 11 s on one H100 GPU.", "r²SCAN relaxation in a fixed cell, 2 runs (cell with vacuum): 40 s (24 atoms, 70 k-points, 12 steps) and 83 s (72 atoms, 21 k-points, 8 steps) on 16 vCPUs (AMD EPYC).", "r²SCAN single point (120 atoms, 24 k-points, cell with vacuum): 9 s on one H100 GPU.", "r²SCAN single point (12 atoms, 1,392 k-points): 3.7 min on 4 vCPUs (Intel Xeon 6975P-C).", "r²SCAN single point, 4 runs: from 17 s (12 atoms, 1,350 k-points) to 81 s (72 atoms, 40 k-points, cell with vacuum) on 16 vCPUs (AMD EPYC), summing to 2.8 min.", "Together these used 6.0 vCPU-hours and 20 s of an H100.", "These runs were for 3 cuts of its faces together."]}}